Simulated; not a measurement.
{"formula": "Ba3Zr2O7", "space_group": "I4/mmm", "property": "dielectric response", "method": {"name": "r²SCAN perturbation theory, at 0 K", "program": "dft", "known_error": "In our tests against measurements, in r²SCAN, electronic permittivities under 5, in transition metals' compounds, were typically 10% off (4 crystals), and static ones from 20 to 40 were 16% off (20, mostly measured at room temperature)."}, "notes": ["The indices and the reflectance, at normal incidence, hold well below the gap and above the vibrations, and the polarisability is by Clausius and Mossotti's relation. A single permittivity is a mean over directions, and the single index and the reflectance follow from the mean electronic permittivity. The principal indices are listed lowest first, and the birefringence is their spread.", "Tensors have x along a and y in the plane of a and b, and a Born tensor is that of the atom at its site's listed position, with a row for each direction of the field. An element's sites are numbered in the structure's order.", "The listed frequencies are harmonic, at Γ and transverse, with each degenerate set given once. Stability away from Γ wasn't calculated.", "The remaining notes are on the crystal's structure and ground state.", "The gap in r²SCAN is typically 20 to 30% too narrow, by our tests."], "structure": {"cell": {"a": 4.203, "c": 21.854}, "sites": [["Ba", "2a", 0, 0, 0], ["Ba", "4e", 0, 0, 0.186], ["Zr", "4e", 0, 0, 0.4027], ["O", "2b", 0, 0, 0.5], ["O", "4e", 0, 0, 0.307], ["O", "8g", 0, 0.5, 0.0962]], "relaxed_in": "r²SCAN", "starting_structure": "a calculated one from the Materials Project"}, "values": {"static_permittivity": 38.1, "electronic_permittivity": 4.27, "ionic_permittivity": 33.8, "refractive_index": 2.07, "principal_refractive_indices": [2.062, 2.062, 2.077], "birefringence": 0.015, "reflectance_below_the_gap": 0.121, "electronic_polarisability_Å3_per_formula_unit": 24.0, "static_permittivity_tensor": [[45.0, 0, 0], [0, 45.0, 0], [0, 0, 24.1]], "electronic_permittivity_tensor": [[4.25, 0, 0], [0, 4.25, 0], [0, 0, 4.31]], "born_charges_e": [{"site": "Ba1", "mean": 2.7, "tensor": [[2.73, 0, 0], [0, 2.73, 0], [0, 0, 2.62]]}, {"site": "Ba2", "mean": 2.68, "tensor": [[2.52, 0, 0], [0, 2.52, 0], [0, 0, 3.01]]}, {"site": "Zr", "mean": 5.76, "tensor": [[5.89, 0, 0], [0, 5.89, 0], [0, 0, 5.5]]}, {"site": "O1", "mean": -2.86, "tensor": [[-2.03, 0, 0], [0, -2.03, 0], [0, 0, -4.5]]}, {"site": "O2", "mean": -2.67, "tensor": [[-2.08, 0, 0], [0, -2.08, 0], [0, 0, -3.86]]}, {"site": "O3", "mean": -2.85, "tensor": [[-4.63, 0, 0], [0, -2.04, 0], [0, 0, -1.86]]}], "infrared_active_frequencies_cm-1": [76, 106, 129, 141, 176, 211, 242, 285, 446, 502, 660], "permittivity_that_each_adds": [0.06, 17.0, 0.65, 2.38, 1.78, 7.11, 0.22, 3.08, 0.48, 1.02, 0.02], "other_optical_frequencies_cm-1": [67, 121, 134, 190, 201, 217, 232, 248, 410, 496, 555], "highest_polar_longitudinal_frequency_cm-1": 678}, "ground_state": {"method": "r²SCAN", "program": "dft", "energy_above_hull_meV_per_atom": 0, "magnetic_order": "none"}, "notes_on_the_results": {"notes": ["Of the 33.8 that the ions add to the mean permittivity, 17.0 comes from the vibration at 106 cm⁻¹ (kinetic energy 51% O, 36% Ba and 13% Zr), 7.11 from that at 211 cm⁻¹ (64% O and 34% Zr) and 3.08 from that at 285 cm⁻¹ (52% O and 47% Zr). The polar vibrations' mean frequency, weighted by what each adds and taken over inverse squares, is 132 cm⁻¹.", "The lowest optical vibration's kinetic energy is 78% Ba and 17% Zr, and the highest one's 99% O.", "The structure's symmetry forbids piezoelectricity."]}, "run_times": {"this_property": ["r²SCAN DFPT Γ-point phonons, permittivity and Born charges with their ground state (12 atoms, 64 k-points, 128-point k-mesh for the field's response in a reduced basis): 2.3 min on 16 vCPUs (AMD EPYC)."]}}